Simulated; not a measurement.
{"formula": "CaAl2SiO6", "space_group": "Cc", "property": "point defect", "of": {"defect": "La on Ca's site"}, "method": {"name": "r²SCAN supercell at one k-point, searched from several starting structures in PBEsol, corrected for its size, and set against HSE06's band edges", "program": "VASP 6.6.1, with our DFT code for the band edges and the permittivity, and pydefect 0.10.1 for the correction"}, "notes": ["Charges from +1 to −3 were calculated, in a supercell of 80 atoms whose images lie 9.6 Å apart. There, at one mean-value k-point, away from Γ, VASP relaxed 19 defect structures with PBEsol, and then, with r²SCAN, the best at each charge that the defect held. A relaxation stops, often at its first step in the second functional, once it is predicted to gain under 4 meV more in the first or 8 meV in the second, and that gain is counted. One that runs out of steps may have up to 50 meV left. The size correction (after Kumagai and Oba) uses a static permittivity of 8.5 to 9.5 by axis.", "Where La has a partly filled d or f shell, its levels are less sure, since r²SCAN misplaces such a shell.", "The remaining notes are on the crystal's structure and ground state.", "The gap in r²SCAN is typically 20 to 30% too narrow, by our tests."], "caution": "Some of these results are doubtful; see the notes after them.", "structure": {"cell": {"a": 9.631, "b": 8.631, "c": 5.268, "beta": 105.91}, "sites": [["Ca", "4a", 0, 0.1866, 0], ["Al", "4a", 0.0081, 0.4107, 0.5208], ["Al", "4a", 0.2972, 0.402, 0.9695], ["Si", "4a", 0.2223, 0.0963, 0.5418], ["O", "4a", 0.1065, 0.4266, 0.8833], ["O", "4a", 0.1402, 0.2576, 0.4626], ["O", "4a", 0.1626, 0.0111, 0.7714], ["O", "4a", 0.3737, 0.4742, 0.7329], ["O", "4a", 0.3719, 0.2226, 0.0802], ["O", "4a", 0.3973, 0.0898, 0.634]], "relaxed_in": "r²SCAN", "starting_structure": "a calculated one from the Materials Project"}, "values": {"host_band_gap_eV": 6.64, "stable_charges": null, "transition_levels": [{"charges": "+1/0", "above_valence_band_eV": null, "below_conduction_band_eV": null}, {"charges": "0/-1", "above_valence_band_eV": null, "below_conduction_band_eV": null}], "formation_energy_with_fermi_level_at_valence_band_top_eV": {"+1": -3.74, "0": null, "-1": 7.75, "-2": 14.51, "-3": 21.04}, "formation_energy_with_fermi_level_in_mid_gap_eV": -0.42, "growth_for_these_energies": {"favours_the_defect": "most", "chemical_potentials_from_elements_at_0_K_eV": {"La": -3.09, "Ca": -2.76}, "in_equilibrium_with": ["the phases into which the crystal would decompose, in its place", "elemental Si", "solid Al₂O₃ from the Materials Project", "solid Ca₃Al₂Si₃O₁₂ from the Materials Project", "solid La₂Si₂O₇ from the Materials Project", "solid CaLa₄Si₃O₁₃ from the Materials Project"]}, "unpaired_electrons": {"+1": 0, "0": 1, "-1": 0}}, "ground_state": {"method": "r²SCAN", "program": "our DFT code", "energy_above_hull_meV_per_atom": 56, "magnetic_order": "none"}, "notes_on_the_results": {"notes": ["Aligned by the mean electrostatic potential, HSE06's valence-band top lies 0.85 eV below r²SCAN's, and its conduction-band bottom 0.18 eV above r²SCAN's, whose gap is 5.62 eV with the supercell's settings. Unless it is said below, a deep level stays put while those edges move, so its depth changes by that edge's shift.", "The charges' crossing (+1/−1) lies 5.74 eV above the valence-band top.", "At a charge of +1, it has 8 O at 2.38 to 2.64 Å, where Ca had 8 O at 2.35 to 2.69 Å. At a charge of −1, it has 8 O at 2.38 to 2.89 Å and 1 Si at 2.90 Å, where Ca had 8 O at 2.35 to 2.69 Å, and one O atom has moved 0.7 Å away from the defect's site. At a charge of 0 the defect has the localised electron. 29% of its orbital is on one Si, with 45% in all on three O nearby. The Si's 4 bonds to O, of 1.61 to 1.68 Å, lengthen by between 0.08 and 0.11 Å. The Si moves 0.31 Å relative to those neighbours.", "At a charge of −3 it or the atoms near it can rearrange, but the best such structure that was found misses being stable by 0.00 eV where it comes nearest: it has 8 O at 2.40 to 2.76 Å, where Ca had 8 O at 2.35 to 2.69 Å, and one O atom has moved 0.9 Å away from the defect's site.", "These energies put the crystal 56 meV per atom above its competing phases of other formulas, so it is taken as level with them, which narrows the chemical potentials' range or fixes them.", "The following capture's numbers are only for information, and aren't settled, since the energy of one of its two charges isn't. At a charge of 0 the defect can capture a hole from the valence-band top, which frees 5.59 eV. The atoms then move, by 3.2 amu^½ Å in mass-weighted distance, and give 2.66 eV to phonons, so the emission peaks at 2.93 eV. Of that relaxation, 0.42 eV is the correction for the cell's size, mostly for the ions' polarisation beyond it. The motion and its forces are only those within the cell. By the forces that set off that motion, the phonons' mean energy is 65 meV, and so the Huang–Rhys factor is 41. That makes the band 0.98 eV wide at half its height in the cold, and 1.06 eV at 300 K. The two states' parabolas cross 0.80 eV up, which is the classical barrier to capture without light. Any error in HSE06's gap passes into these energies.", "At a charge of 0 the electron is loosely trapped. In our tests such ones came out up to 1.1 eV deeper than in HSE06, so that charge's energy and levels aren't settled.", "These numbers aren't settled, and are only for information. The charges that came out stable are +1, 0 and −1. With the Fermi level at the valence-band top, the formation energy came out at 1.85 eV at a charge of 0. A localised carrier's energy is from an orbital of the distorted cell without it, and moves with its band edge from r²SCAN to HSE06. Counted from the valence-band top, the runs put the level (+1/0) at 5.59 eV and the level (0/−1) at 5.90 eV.", "O₂ is taken as no richer than at 1000 K and 1 bar, and all else is at 0 K. With the Fermi level less than 3.74 eV above the valence-band top its energy is below zero, so it would form until it had pushed the Fermi level back. No growth is in equilibrium with so unstable a crystal. Its own atoms' chemical potentials are on average 0.06 eV higher than those that are used, and one element's may be many times that, which would shift the formation energies, but not the levels.", "Only the nearest neighbours are listed, so longer bonds may be left out. HSE06 often makes so wide a gap too narrow, by a few tenths of an eV or, in the widest, by over 2 eV, so levels may lie further from one edge or both than is given, and one just inside the true gap may be missed. The edges' error also passes into the formation energies of charged states, and of those with a shallow or localised carrier.", "The remaining notes are on the crystal's structure and ground state.", "Another structure of this formula, one from the Materials Project in space group C2, lies 36 meV per atom below the crystal."], "on_the_method": {"known_error": "Twenty donors' levels were 0.15 eV from measured ones on average, but the seven deeper than 0.1 eV were 0.4 off and the worst 1.4; formation energies were 0.5 eV off for Schottky and Frenkel pairs, nearly all in halides, and a like calculation of neutral oxygen vacancies was 0.8 eV off."}}, "run_times": {"this_property": ["Our DFT code, r²SCAN single point (20 atoms, 45 k-points): 17 s on 4 vCPUs (Intel Xeon).", "Our DFT code, HSE06 single point with band energies (20 atoms, 30 k-points, bands at 1 k-point): 30 s on 16 vCPUs (AMD EPYC).", "Our DFT code, r²SCAN single point with band energies (20 atoms, 90 k-points, bands at 4 k-points): 17 s on 4 vCPUs (Intel Xeon).", "Our DFT code, r²SCAN DFPT Γ-point phonons, permittivity and Born charges with their ground state (20 atoms, 45 k-points, further k-points of its own for the field's response): 30 s on 16 vCPUs (AMD EPYC).", "pydefect, finite-size charge corrections, 27 runs: 2 to 3 s each on 4 vCPUs (AMD EPYC), summing to 60 s.", "Its runs, timed or not, include those on the perfect crystal, and any on an element, but not those behind its hull of competing phases."]}}